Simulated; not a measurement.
{"formula": "PrCrO4", "space_group": "I4_1/amd", "property": "magnetic ordering temperature, exchange couplings and magnons", "method": {"name": "r²SCAN+U (U = 1 eV on Cr) fit to collinear orders' energies, with a classical Monte Carlo", "program": "Our DFT code and UppASD 6.0.2", "known_error": "On oxides and fluorides with a U it was mostly too low, and came within a quarter of the measured ordering temperature for 7 of 9 in our first test but only 1 of 11 in a second, where it gave 0.1 to 2 times the measured one, and it was far too high for a ferromagnetic iodide."}, "notes": ["The couplings are from the energies of collinear orders, with the relaxed crystal held. 12 runs were made, in cells of up to 24 atoms. The k-meshes have 48 to 125 points.", "The magnons are from linear spin-wave theory without anisotropy.", "The Curie–Weiss temperature is much rougher than an ordering temperature, and can have the wrong sign where couplings compete.", "A coupling's neighbours are the number of such pairs that an atom of its first site has, on average.", "With the same couplings, quantum spins S would have mean-field and Curie–Weiss temperatures (S + 1)/S times as large as these classical ones.", "With a U the couplings and magnons may still be too strong. Classical spins order too low, which can hide that in the temperature.", "The remaining notes are on the crystal's structure and ground state.", "Pr is calculated as trivalent, with its 4f electrons held in the core, so their moment and levels are left out. Its PAW file is pslibrary's, regenerated with an added f projector that was set by agreement with VASP.", "Pr's filled 4f level can really lie above the anions' bands, and narrow the gap greatly.", "r²SCAN+U can choose the wrong magnetic order, or give one to a crystal that really has none."], "values": {"neel_temperature_without_4f_moments_K": 24, "mean_field_temperature_without_4f_moments_K": 35, "curie_weiss_temperature_without_4f_moments_K": -45, "model_keeps_the_order": true, "magnon_bandwidth_meV": 18, "fastest_magnon_speed_km_per_s": 7.9, "mean_spins_with_what_they_induce_μB": {"Cr": 1.0}, "chief_couplings": [{"pair": "Cr–Cr", "distance_Å": 4.03, "neighbours": 4, "spins": "opposed", "J_meV": -1.91}, {"pair": "Cr–Cr", "distance_Å": 6.09, "neighbours": 4, "spins": "opposed", "J_meV": -0.66}, {"pair": "Cr–Cr", "distance_Å": 6.13, "neighbours": 8, "spins": "parallel", "J_meV": -0.11}, {"pair": "Cr–Cr", "distance_Å": 6.45, "neighbours": 2, "spins": "parallel", "J_meV": -0.08}, {"pair": "Cr–Cr", "distance_Å": 7.38, "neighbours": 4, "spins": "parallel", "J_meV": -0.07}]}, "structure": {"origin_choice": 2, "cell": {"a": 7.38, "c": 6.451}, "sites": [["Pr", "4a", 0, 0.75, 0.125], ["Cr", "4b", 0, 0.25, 0.375], ["O", "16h", 0, 0.074, 0.2056]], "relaxed_in": "r²SCAN+U (U = 1 eV on Cr)", "starting_structure": "a measured one from the Crystallography Open Database"}, "ground_state": {"method": "r²SCAN+U", "program": "our DFT code", "energy_above_hull_meV_per_atom": 1, "magnetic_order_without_4f_moments": "antiferromagnetic"}, "notes_on_the_results": {"notes": ["They are fitted to E = −Σ J e·e over pairs of unit vectors, so a positive J favours parallel spins. There are 5 couplings, out to 7.4 Å, which take in those of longer bonds. The fit misses the energies by 0.04 meV per spin, where those energies span 10 meV per spin. The 4f spins of Pr are left out, since those electrons are held in the core. So these results are for the other spins alone. In the real crystal the 4f spins couple to those, which can change the order, its temperature and its magnons, most where the other spins' own couplings are weak.", "All of one atom's couplings add up to: Cr +9.03 meV. In such a sum each counts as positive where it favours this order. In the model, parallel spins lie 10 meV per spin above this order, with the structure held.", "In the model this order is stable against every small turn, so no spiral, canting or other order lies lower.", "The remaining notes are on the crystal's structure and ground state.", "In our tests on oxides of tetravalent or pentavalent Cr, so narrow a gap in r²SCAN with a U was typically a quarter of HSE06's. So it may be several times too narrow, though the only one that we could set against measurement was too wide."]}, "run_times": {"this_property": ["Our DFT code, r²SCAN+U single point, 7 runs (spin-polarised): from 16 s (12 atoms, 5×5×5 k-mesh) to 68 s (24 atoms, 48 k-points) on 4 vCPUs (AMD EPYC), summing to 4.5 min.", "Our DFT code, r²SCAN+U single point, 5 runs (24 atoms, spin-polarised): from 12 s to 24 s (both of those: 63 k-points) on 16 vCPUs (AMD EPYC), summing to 74 s.", "UppASD, classical Heisenberg Monte Carlo temperature scan with the model's ground state and spin waves (2 spins and 22 couplings per cell, supercells of some thousands of spins): 16 s on 16 vCPUs (AMD EPYC).", "Together these used 42 vCPU-minutes."]}}